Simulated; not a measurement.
{"formula": "HgCd3Te4", "space_group": "I-42m", "property": "point defect", "of": {"defect": "F on Te's site"}, "method": {"name": "r²SCAN+rVV10 supercell at one k-point, searched from several starting structures in PBEsol, corrected for its size, and set against HSE06's band edges", "program": "VASP 6.6.1, with our DFT code for the band edges and the permittivity, and pydefect 0.10.1 for the correction", "known_error": "Twenty donors' levels were 0.15 eV from measured ones on average, but the seven deeper than 0.1 eV were 0.4 off and the worst 1.4; formation energies were 0.5 eV off for Schottky and Frenkel pairs, nearly all in halides, and a like calculation of neutral oxygen vacancies was 0.8 eV off."}, "notes": ["Charges from +1 to −1 were calculated, in a supercell of 48 atoms whose images lie 12.2 Å apart. There, at one mean-value k-point, away from Γ, VASP relaxed ten defect structures with PBEsol, and then, with r²SCAN+rVV10, the best at each charge that the defect held. A relaxation stops, often at its first step in the second functional, once it is predicted to gain under 4 meV more in the first or 8 meV in the second, and that gain is counted. One that runs out of steps may have up to 50 meV left. The size correction (after Kumagai and Oba) uses a static permittivity of 12.9.", "F₂ is taken as no richer than at 1000 K and 1 bar, and all else is at 0 K.", "Only the nearest neighbours are listed, so longer bonds may be left out.", "The remaining notes are on the crystal's structure and ground state.", "Without spin–orbit coupling, a narrow gap in r²SCAN+rVV10 of a compound of Sb, Te, Hg or Tl can be too wide as well as too narrow.", "With spin–orbit coupling a gap in r²SCAN+rVV10 is usually too narrow, so it needn't be nearer the real one than the gap without."], "caution": "Some of these results are doubtful; see the notes after them.", "structure": {"cell": {"a": 6.518, "c": 13.042}, "sites": [["Hg", "2a", 0, 0, 0], ["Cd", "2b", 0, 0, 0.5], ["Cd", "4d", 0, 0.5, 0.25], ["Te", "8i", 0.2494, 0.2494, 0.3747]], "relaxed_in": "r²SCAN+rVV10", "starting_structure": "a calculated one from the Alexandria database"}, "values": {"host_band_gap_eV": 1.15, "stable_charges": [1, -1], "transition_levels": [{"charges": "+1/-1", "above_valence_band_eV": 0.75, "below_conduction_band_eV": 0.4}], "formation_energy_with_fermi_level_at_valence_band_top_eV": {"+1": 0.82, "-1": 2.32}, "formation_energy_with_fermi_level_in_mid_gap_eV": 1.39, "growth_for_these_energies": {"favours_the_defect": "most", "chemical_potentials_from_elements_at_0_K_eV": {"F": -3.44, "Te": -0.32}, "in_equilibrium_with": ["elemental Hg", "solid CdTe from the Materials Project", "solid CdF₂ from the Materials Project"]}}, "ground_state": {"method": "r²SCAN+rVV10", "program": "our DFT code", "energy_above_hull_meV_per_atom": 3, "magnetic_order": "none"}, "notes_on_the_results": {"notes": ["Aligned by the mean electrostatic potential, HSE06's valence-band top lies 0.21 eV below r²SCAN+rVV10's, and its conduction-band bottom 0.20 eV above r²SCAN+rVV10's, whose gap is 0.73 eV with the supercell's settings. These values leave out spin–orbit coupling, which narrows the ground state's gap by 0.25 eV. Unless it is said below, a deep level stays put while those edges move, so its depth changes by that edge's shift.", "The level (+1/−1) takes more than one electron at once (negative U), and there the charge 0 lies 0.39 eV higher by a hydrogen-like estimate.", "At a charge of +1, it has 2 Cd at 2.21 Å, where Te had 3 Cd at 2.82 Å and 1 Hg at 2.83 Å (of which 1 Hg is now 4.17 Å away and 1 Cd is now 3.97 Å away), and lies 0.9 Å off the site. At a charge of −1, it has 2 Cd at 2.21 Å and 1 Hg at 2.97 Å, where Te had 3 Cd at 2.82 Å and 1 Hg at 2.83 Å (of which 1 Cd is now 3.76 Å away), and lies 1.3 Å off the site, and one Hg atom has moved 1.8 Å towards the defect's site.", "These energies put the crystal 3 meV per atom above its competing phases of other formulas, which is within the functional's error, so it is taken as level with them, which narrows the chemical potentials' range or fixes them.", "Another form of this crystal is 1 meV per atom lower, so this one may be unstable to a distortion that this supercell can't hold."]}, "run_times": {"this_property": ["Our DFT code, r²SCAN single point, 2 runs (8 atoms): 5 s (32 k-points) and 15 s (147 k-points) on 4 vCPUs (Intel Xeon 6975P-C).", "Our DFT code, r²SCAN single point with band energies, 3 runs (8 atoms, 75 k-points): from 7 s (bands at 4 k-points) to 22 s (bands at 61 k-points) on 4 vCPUs (AMD EPYC), summing to 49 s.", "Our DFT code, HSE06 single point (8 atoms, 75 k-points): 80 s on 16 vCPUs (Intel Xeon).", "Our DFT code, r²SCAN DFPT Γ-point phonons, permittivity and Born charges with their ground state (8 atoms, 147 k-points, further k-points of its own for the field's response): 69 s on 16 vCPUs (AMD EPYC).", "pydefect, finite-size charge corrections, 9 runs: 2 s each on 4 vCPUs (Intel Xeon), summing to 18 s.", "Its runs, timed or not, include those on the perfect crystal, and any on an element, but not those behind its hull of competing phases."]}}